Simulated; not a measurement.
{"formula": "Sr3Al2P4", "space_group": "C2/c", "property": "orbital make-up of the electronic states", "method": {"name": "r²SCAN, with Löwdin's projections of the states", "program": "our DFT code", "known_error": "In our tests on 61 crystals, our DFT code and VASP agreed within 0.05 eV on a centre and 1 point on a share nine times in ten, but another choice of orbitals often changes a share by 10 to 60% of itself, and typically moves a centre by 0.1 eV, or by 0.3 for an early metal's d and 0.7 for a metal's p."}, "notes": ["Our DFT code projects the states on free atoms' orbitals, made orthogonal by Löwdin's method, and our own script averages over energy, so counts and shares are approximate.", "A shell's centre is the mean energy of the middle 80% of its filled states, over all its element's atoms, and its marks are the means around their 10% and 90% points. Its count includes its share of the bonds, so a formally empty shell has one too.", "Energies are from the valence-band top, and states are counted down to −17 eV. A shell may have gaps between its marks, so its centre is a mean and needn't be a level. Weight in a distant band can pull a mark far out, and the centre too.", "The shares of the highest filled and the lowest empty state are means over any states that are degenerate with them. Those within 0.3 eV can differ, since a flatter band nearby can outweigh that state.", "The rest of the states lies in shells that aren't named, such as most elements' outer s, or in no orbital, as between the atoms. Most metals' empty p shells aren't projected on, so their neighbours' counts and shares take in part of that weight.", "The empty d shell of Sr is projected on for the shares, and not for the counts.", "The d shell of Sr is wide enough to take in part of the neighbours' states, so its weight in the filled states can be too high.", "The remaining notes are on the crystal's structure and ground state.", "The gap in r²SCAN is typically 20 to 30% too narrow, by our tests."], "caution": "The crystal's structure or ground state is in some doubt; see the notes after the results.", "values": {"filled_shells": {"Al 3p": {"electrons_per_atom": 1.9, "centre_eV": null, "lower_mark_eV": null, "upper_mark_eV": -1.6}, "P 3p": {"electrons_per_atom": 4.5, "centre_eV": -1.89, "lower_mark_eV": -4.2, "upper_mark_eV": -0.7}}, "shares_within_0.3_eV_of_the_valence_band_top_percent": {"P 3p": 88, "Sr 4d": 5, "Al 3p": 2, "the rest": 4}, "shares_within_0.3_eV_of_the_conduction_band_bottom_percent": {"Sr 4d": 68, "Al 3p": 10, "P 3p": 7, "the rest": 14}, "shares_of_the_highest_filled_state_percent": {"P 3p": 93, "Sr 4d": 2, "Al 3p": 2, "the rest": 3}, "shares_of_the_lowest_empty_state_percent": {"Sr 4d": 73, "Al 3p": 10, "P 3p": 6, "the rest": 11}}, "structure": {"cell": {"a": 13.198, "b": 10.184, "c": 6.682, "beta": 91.23}, "sites": [["Sr", "4e", 0, 0.0983, 0.25], ["Sr", "8f", 0.1225, 0.3692, 0.5427], ["Al", "8f", 0.2051, 0.1231, 0.9197], ["P", "8f", 0.1186, 0.3224, 0.0238], ["P", "8f", 0.1609, 0.0789, 0.579]], "relaxed_in": "r²SCAN", "starting_structure": "a calculated one from the Materials Project"}, "ground_state": {"method": "r²SCAN", "program": "our DFT code", "energy_above_hull_meV_per_atom": 0, "magnetic_order": "none"}, "notes_on_the_results": {"notes": ["Part of Al 3p lies far down, among the s bands, which pull its lower mark down to −9.8 eV, and can pull its centre too, which comes out at −4.91 eV, so neither is given as a value.", "The remaining notes are on the crystal's structure and ground state.", "Learned potentials relaxed some other structures of this formula and put them higher, and DFT didn't calculate them, so one may still be lower."]}, "run_times": {"this_property": ["Our DFT code, r²SCAN single point with density of states, 2 runs (18 atoms, 36 k-points, 441-point k-mesh for the density of states): 36 to 57 s each on 16 vCPUs.", "Of these, the runs added for the analysis of the shells used 15 vCPU-minutes.", "Of these, the runs added for the analysis of the band edges used 9.6 vCPU-minutes."]}}